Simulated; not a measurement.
{"property": "core-level binding energies and their shifts (XPS)", "surface": "bare Ru(0001)", "species": "GaMe3 (trimethylgallium), after a reaction on the surface. It is split into CH3Ga (bonded to the surface's Ru) and 2 × CH3 (bonded to the surface's Ru). Within the adsorbate 2 Ga–C bonds opened.", "structure_from": "r²SCAN+rVV10 in our DFT code relaxed it, after a search with a learned potential. That search was for the whole adsorbate and met this product on the way, so other products may lie lower, and the barrier to it wasn't calculated. In that functional it lies at -3.60 eV from the clean slab and the free adsorbate.", "series": ["Core levels of the products of the adsorption of compounds of Ga on bare Ru(0001), changing the ligands", "Core levels of the products of the adsorption of the compounds MMe3 on bare Ru(0001), changing the central atom M", "Core levels of the products of the adsorption of GaMe3 on the close-packed faces of bare metals, changing the metal", "Core levels of the products of the adsorption of GaMe3 on the metals, nitrides and oxides that meet in selective deposition, changing the surface", "Core levels of the products of the adsorption of GaMe3 on Ru(0001), changing how the surface is ended"], "slab": "The slab was cut from the bulk crystal, with 4 atomic layers. The lowest 2 are held at the bulk's places. Here its cell has 64 Ru, Ga, 3 C and 9 H in all, on 1.01 nm², which makes 0.99 of the added species per nm².", "definition": "A binding energy is the energy that takes one electron out of that atom's core shell, with the other electrons relaxed and the nuclei held, as in the main line of an X-ray photoelectron spectrum (XPS). It counts from the Fermi level. For a shift from a gas, the clean face's work function is added. A shift is this line less the other, so that a positive one is a higher binding energy. Its initial-state part is the change in the depth of the shell's Kohn–Sham level without a hole, and its final-state part is the rest, which is negative where the hole is better screened. Satellites, multiplets and vibrations are left out.", "method": "Plane-wave PAW DFT in VASP 6.6.1, in r²SCAN, RPBE and PBEsol, all on that one structure, with a cutoff of 450 eV, real-space projectors, Gaussian smearing of 0.15 eV, a shifted 3×3 mesh, and the Coulomb kernel cut off across the vacuum. The PAW files are Ru, Ga_d, C and H. Each energy is the difference of two self-consistent total energies, with and without the hole (ΔSCF). The hole is spherical and has no spin, and the rest of the core is frozen. The runs have no spin. The electron goes to the Fermi level. Our own classical correction, for a charge and its mirror image with the calculated dipole, takes out the repulsion of the hole's periodic images. Charges are Bader's, from critic2, and count the hole's own. They're only a rough guide to a shift, since a hole makes its atom's basin swell, and the border between two atoms of one element moves easily. So a species' gain of Bader electrons overstates what the hole draws from the slab, most of all where its atom is bonded to the surface. A bond here is a distance within about 0.4 Å of the sum of two covalent radii.", "scale": "The calculation gives only differences, so each functional is made to match one measured line of each element, which no shift depends on: Ga 2p3/2 at 1116.4 eV from the Fermi level in gallium (as given by the X-Ray Data Booklet); C 1s at 290.84 eV in CH4 gas (as given by Wang and Chong, 2025); Ru 3d5/2 at 280 eV from the Fermi level in ruthenium (as given by the X-Ray Data Booklet).", "known_errors": "Our lab check was on faces of metals, clean and with atoms or small molecules. r²SCAN missed 19 measured shifts of the substrate's own top atoms by 0.07 eV on average, or 20% of their mean size (RPBE by 0.06 eV and PBEsol by 0.06 eV), and by 0.1 at most, and had the right sign in 15 of the 15 of 0.2 eV or more. It missed 34 binding energies by 0.20 eV on average, or 0.05% (RPBE by 0.26 eV and PBEsol by 0.27 eV), and by 0.7 at most. In a change of those from one species or surface to another it missed by 0.29 eV, or 23% of the changes' mean size. That met our own marks. It had no case like this one, with such a species on this sort of substrate, so these values' errors may be larger. The scale of Ga is set in a metallic crystal, and carries over to other materials less well. On such scales r²SCAN's binding energies of gases were off from measurements by -0.1 to +0.1 eV for Sn, -1.2 to -0.3 eV for Ti, -1.1 to -0.3 eV for Cr, +0.3 to +0.4 eV for Fe and +0.2 to +0.9 eV for Co (at most 0.3%), and no other element was tested. A distance between such a line and another element's has that error too, and shifts between like compounds should be surer. On the molecules by which we chose the PAW files, r²SCAN's shifts differed on average from those of all-electron PySCF, whose whole core relaxes, by 0.04 eV for Ga (2%; 4 molecules; 0.29 eV in the final-state part alone), 0.05 eV for C (1%; 10 molecules; 0.03 eV in the final-state part alone) and 0.34 eV for Ru (5%; 3 molecules; 0.07 eV in the final-state part alone). In tests on Al, Cu or Ru, a line moved by 0.02 eV on average and 0.07 at most with the holes twice as far apart, at the same coverage (6 holes, in PBEsol); by 0.01 eV on average and 0.02 at most with a finer k-mesh (6 holes, in PBEsol); by 0.04 eV on average and 0.14 at most with a cutoff of 600 eV and exact projectors (6 holes, in r²SCAN). At the top of a tall species the holes' distance moved one by 0.11 eV. No thicker slab of a metal was tested. No shift of a surface species from a free molecule was checked against measurements, and such a one also has the error of the face's vacuum level. The lines are for this coverage, and include the field of the species in the other cells. In three PBEsol tests outside metals, a quarter of the coverage moved a line by 0.14 to 0.37 eV, or 14 to 27% of the species' change to the vacuum level. A line also depends on its structure: bonds 0.02 Å shorter moved one molecule's Hf 4f by 0.22 eV.", "substrate": {"about": "Its own lines are of a hole in a supercell of 96 atoms of the bulk crystal, at the slab's calculated lattice. The scales' crystals have lattices of their own, so even a pure metal's line can differ a little from the one that sets its scale.", "binding_energy_eV": {"Ru 3d5/2": {"r²SCAN": 279.99, "RPBE": 280.0, "PBEsol": 279.99}}, "clean_face's_work_function_eV": {"r²SCAN": 5.05, "RPBE": 4.87, "PBEsol": 5.17}, "work_function_with_the_species_in_r²SCAN_eV": 4.18}, "lines": [{"line": "Ga 2p3/2", "atom": "Ga1", "which_is": "Ga in CH3Ga, bonded to C, and to 3 Ru of the surface", "atoms_like_it_with_itself": 1, "bond_lengths_ang": {"C": [1.95], "surface Ru": [2.52, 2.56, 2.57]}, "height_over_the_clean_face's_outermost_heavy_atom_ang": 2.0, "binding_energy_eV": {"r²SCAN": 1116.04, "RPBE": 1116.08, "PBEsol": 1116.07}, "shifts": [{"from": "free GaMe3's Ga bonded to 3 C", "eV": {"r²SCAN": -2.07, "RPBE": -2.07, "PBEsol": -1.83}, "initial-state_part_in_r²SCAN_eV": 1.33, "final-state_part_in_r²SCAN_eV": -3.4}], "in_r²SCAN": {"bader_charge_without_and_with_the_hole_e": [0.63, 0.48], "species'_gain_of_bader_electrons_with_the_hole": 1.1, "correction_for_the_hole's_images_already_included_eV": 0.0}}, {"line": "C 1s", "atom": "C2", "which_is": "C in CH3, bonded to 3 H, and to 3 Ru of the surface", "atoms_like_it_with_itself": 2, "bond_lengths_ang": {"H": [1.11, 1.12, 1.12], "surface Ru": [2.29, 2.29, 2.29]}, "height_over_the_clean_face's_outermost_heavy_atom_ang": 1.7, "binding_energy_eV": {"r²SCAN": 284.15, "RPBE": 284.22, "PBEsol": 284.27}, "shifts": [{"from": "free GaMe3's C bonded to 3 H and Ga", "eV": {"r²SCAN": -0.38, "RPBE": -0.47, "PBEsol": -0.23}, "initial-state_part_in_r²SCAN_eV": 2.7, "final-state_part_in_r²SCAN_eV": -3.08}], "in_r²SCAN": {"bader_charge_without_and_with_the_hole_e": [-0.45, -1.19], "species'_gain_of_bader_electrons_with_the_hole": 0.71, "correction_for_the_hole's_images_already_included_eV": 0.0}}, {"line": "C 1s", "atom": "C3", "which_is": "C in CH3Ga, bonded to 3 H and Ga", "atoms_like_it_with_itself": 1, "bond_lengths_ang": {"H": [1.09, 1.09, 1.09], "Ga": [1.95]}, "height_over_the_clean_face's_outermost_heavy_atom_ang": 4.0, "binding_energy_eV": {"r²SCAN": 283.69, "RPBE": 283.8, "PBEsol": 283.8}, "shifts": [{"from": "free GaMe3's C bonded to 3 H and Ga", "eV": {"r²SCAN": -0.84, "RPBE": -0.89, "PBEsol": -0.7}, "initial-state_part_in_r²SCAN_eV": 1.3, "final-state_part_in_r²SCAN_eV": -2.14}], "in_r²SCAN": {"bader_charge_without_and_with_the_hole_e": [-0.45, -1.2], "species'_gain_of_bader_electrons_with_the_hole": 0.84, "correction_for_the_hole's_images_already_included_eV": -0.15}}, {"line": "Ru 3d5/2", "atom": "Ru4", "which_is": "surface Ru bonded to 9 Ru, and to C of the species", "atoms_like_it_with_itself": 6, "bond_lengths_ang": {"Ru": "2.58 to 2.75", "species C": [2.29]}, "height_over_the_clean_face's_outermost_heavy_atom_ang": 0.0, "binding_energy_eV": {"r²SCAN": 279.78, "RPBE": 279.79, "PBEsol": 279.81}, "shifts": [{"from": "the substrate's own line", "eV": {"r²SCAN": -0.21, "RPBE": -0.2, "PBEsol": -0.18}, "initial-state_part_in_r²SCAN_eV": -0.17, "final-state_part_in_r²SCAN_eV": -0.04}], "in_r²SCAN": {"bader_charge_without_and_with_the_hole_e": [0.06, -0.22], "range_of_the_like_atoms'_initial-state_shifts_from_this_one_eV": [-0.03, 0.02], "correction_for_the_hole's_images_already_included_eV": 0.0}}, {"line": "Ru 3d5/2", "atom": "Ru5", "which_is": "surface Ru bonded to 9 Ru, and to Ga of the species", "atoms_like_it_with_itself": 3, "bond_lengths_ang": {"Ru": "2.58 to 2.75", "species Ga": [2.52]}, "height_over_the_clean_face's_outermost_heavy_atom_ang": 0.0, "binding_energy_eV": {"r²SCAN": 279.61, "RPBE": 279.61, "PBEsol": 279.62}, "shifts": [{"from": "the substrate's own line", "eV": {"r²SCAN": -0.38, "RPBE": -0.38, "PBEsol": -0.37}, "initial-state_part_in_r²SCAN_eV": -0.35, "final-state_part_in_r²SCAN_eV": -0.03}], "in_r²SCAN": {"bader_charge_without_and_with_the_hole_e": [-0.17, -0.44], "range_of_the_like_atoms'_initial-state_shifts_from_this_one_eV": [-0.05, 0.02], "correction_for_the_hole's_images_already_included_eV": 0.0}}], "agreement_of_the_functionals": {"shifts_whose_sign_they_agree_on": 5, "shifts_whose_sign_they_disagree_on": 0, "their_mean_span": "0.14 eV, or 18% of the shifts' mean size"}, "clean_face's_top_atoms'_binding_energies_in_r²SCAN_eV": ["Ru bonded to 9 Ru, 0.0 Å deep: 279.65", "Ru bonded to 12 Ru, 2.0 Å deep: 280.16"], "structure": {"about": "In Å, with z along the outward normal. The atoms with lines are numbered, and the rest of the species and the slab's nearest atoms follow.", "cell_ang": [[10.788, 0.0, 0.0], [-5.394, 9.343, 0.0], [0.0, 0.0, 21.0]], "atoms": ["Ga1 0.00 0.00 0.00", "C2 4.09 -2.40 -0.30", "C3 0.04 -0.01 1.95", "Ru4 4.10 -3.94 -2.00", "Ru5 -1.34 0.73 -2.01", "H 0.84 0.65 2.31", "H 0.23 -1.02 2.31", "H -0.91 0.34 2.34", "C 0.04 -4.74 -0.30", "H 0.92 -4.22 0.13", "H 0.03 -5.77 0.13", "H -0.86 -4.22 0.12", "H 4.10 -3.43 0.11", "H 4.98 -1.89 0.13", "H 3.20 -1.89 0.15", "Ru 5.42 -1.63 -2.00", "Ru -1.29 -3.97 -2.00", "Ru 0.04 -6.27 -2.00", "Ru 1.35 -3.98 -2.01", "Ru 2.76 -1.63 -2.00", "Ru 1.41 0.73 -2.01", "Ru 0.04 -1.61 -2.01", "Ru 5.45 -3.19 -4.07", "Ru -2.67 1.50 -4.09", "Ru 2.75 -3.18 -4.08", "Ru 0.05 1.49 -4.07", "Ru -1.30 -0.85 -4.07", "Ru 4.08 -5.52 -4.07", "Ru -2.63 3.03 -2.03", "Ru -3.99 0.71 -2.03", "Ru -2.64 -1.61 -2.03", "Ru 0.04 3.04 -2.02", "Ru 6.80 -3.97 -2.03", "Ru 2.71 3.03 -2.03", "Ru 4.08 0.74 -2.03"]}, "run_times": ["the ground state of a slab in VASP, in PBEsol and then RPBE and then r²SCAN (77 atoms): 1,029 s on 16 vCPUs (AMD EPYC).", "a core hole of a slab in VASP, in PBEsol and then RPBE and then r²SCAN, 5 runs (77 atoms): 1,179 to 2,151 s each on 16 vCPUs (AMD EPYC, Intel Xeon)."]}